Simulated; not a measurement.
{"material": "amorphous Zr₀.₉Al₀.₁O₁.₆₇N₀.₁₉ on Si", "family": "amorphous insulators on silicon, germanium and other cubic channels", "design": {"channel": "Si", "host": "Zr", "guest": "Al", "share": 0.1, "nitrogen": 0.1}, "what": "one periodic stack of amorphous Zr₀.₉Al₀.₁O₁.₆₇N₀.₁₉ and Si(001), with two interfaces", "formula": "Al4Zr36N10O79Si88", "method": "A stack is periodic, with two abrupt interfaces on Si(001), and has no native oxide, interlayer, hydrogen or fixed charge. The insulator has just enough extra anions to take the electrons of the faces' cut bonds. The insulator was melted and quenched between the faces by the learned potential PET-MAD, with every mass set to 25 u, under restraints that keep the channel whole, its back bonds free of anions, the anions apart and the film unpolarised. Then r²SCAN relaxed it for up to about eight steps at one k-point, with the channel's inner planes held, and lined up the two sides by the potentials at their atoms. The insulator's edges are medians over 6 cells of the glass alone, which PET-MAD quenched and r²SCAN relaxed. They are from PBE0 with 1/ε∞ of exact exchange, in one snapshot of PET-MAD's zero-point and 300 K vibrations. The channel's edges are HSE06's at r²SCAN's lattice, with the valence edge raised as spin–orbit coupling raises r²SCAN's. The code is our DFT code, but for the channel's lattice and spin–orbit shift and the glass's ε∞, which are VASP's.", "check_against_measurements": {"summary": "This method failed its check, against internal photoemission from one group on 12 channels and photoemission from seven groups on silicon. Between channels, a change in the insulator's conduction edge over the channel's valence edge was 0.68 eV off (root mean square), where 0.5 was allowed and predicting no change gives 0.70. A change of insulator was 0.69 eV off for electrons, against 0.64, and 0.87 for holes, against 0.92. Without silica, both were about twice as far off as predicting no change. Against internal photoemission, the conduction edges of insulators other than silica lay 0.5 eV too low on silicon, on average, and 0.5 eV too high on germanium. Barriers for holes were 0.7 eV too high on average, and Al₂O₃'s and HfO₂'s on silicon 0.9 to 2.3 eV too high. Nine of the alloy channels weren't compared, SiGe among them. The channel's gap, which the barrier for electrons subtracts, is unchecked, as are the density, the permittivity and the bonds.", "properties": {}}, "caveats": ["The potential feels no long-range field, and it sets where the ions near the interface end up, and so the interface's dipole. Melting eight pairs again in r²SCAN moved their mean barriers by up to 0.7 eV, and the standard errors leave that out.", "A stack has a gap if r²SCAN gives it over 0.3 eV at its one k-point. The others are averaged in, and the mean is unsound if they are the majority.", "By our own rule, a cell is partly crystallised if its cations' strongest Bragg peak is over half a perfect crystal's. Glassy ones have 0.15 to 0.4 of it, and some lie between.", "The hybrid's gaps of these glasses can miss those of real films by about 2 eV either way. Silica's is 9.9 eV against a measured 8.9 (Afanas'ev and Stesmans, 2000)."], "why_null": "On silicon, melts by this potential put the conduction edges of Al₂O₃, AlN and ZrO₂ 0.9 to 1.7 eV below those from internal photoemission, so such melts' barriers are left null where the cations are mostly Al or mostly Zr.", "against_photoemission": "This very pair wasn't compared. In the check's ZrO₂ on Si, the insulator's conduction edge over the channel's valence edge is 0.57 eV below the median of 3 series of measurements (whose values span 1.0 eV), and the barrier for holes is 0.30 eV above the median of 3 series of measurements (whose values span 0.6 eV). Nitrogen moves the valence edge, and this design may miss by another amount.", "this_stack": {"electron_barrier_ev": null, "hole_barrier_ev": null, "r2scan_gap_at_one_k_point_ev": 1.241}, "mean_of_all_stacks": {"electron_barrier_ev": null, "hole_barrier_ev": null, "percent_with_a_gap": 70.0}, "partly_crystallised": false, "strongest_bragg_peak_of_the_cations": 0.356, "mean_atom_of_the_channel_faces": {"bonds_to_insulator_anions": 2.0, "bonds_to_insulator_cations": 0.0, "bonds_along_the_face": 0.0, "share_with_under_four_bonds": 0.0}, "largest_force_left_ev_angstrom": 0.124, "quench_ps": 13.8, "structure_from_learned_potential": {"lattice_angstrom": [[10.88, 0.0, 0.0], [0.0, 10.88, 0.0], [0.0, 0.0, 30.922]], "sites_fractional": [["Si", 0.0259, 0.0308, 0.4424], ["Si", 0.2294, 0.2417, 0.4464], ["Si", 0.0086, 0.5131, 0.4352], ["Si", 0.2319, 0.7334, 0.4451], ["Si", 0.5202, 0.0368, 0.4379], ["Si", 0.7324, 0.2384, 0.44], ["Si", 0.5275, 0.517, 0.4371], ["Si", 0.7188, 0.7346, 0.4466], ["Si", 0.1254, 0.3722, 0.3959], ["Si", 0.3705, 0.1379, 0.3976], ["Si", 0.131, 0.8821, 0.3998], ["Si", 0.3759, 0.6279, 0.3988], ["Si", 0.6328, 0.3788, 0.3935], ["Si", 0.8791, 0.1295, 0.3978], ["Si", 0.6236, 0.8799, 0.399], ["Si", 0.8674, 0.6355, 0.3983], ["Si", 0.9995, 0.2511, 0.3517], ["Si", 0.2542, 0.0026, 0.3533], ["Si", 0.0014, 0.7563, 0.3544], ["Si", 0.2524, 0.5009, 0.3532], ["Si", 0.4999, 0.2543, 0.352], ["Si", 0.7534, 0.0003, 0.3537], ["Si", 0.4996, 0.7532, 0.3536], ["Si", 0.7555, 0.5053, 0.3513], ["Si", 0.125, 0.125, 0.3079], ["Si", 0.375, 0.375, 0.3079], ["Si", 0.125, 0.625, 0.3079], ["Si", 0.375, 0.875, 0.3079], ["Si", 0.625, 0.125, 0.3079], ["Si", 0.875, 0.375, 0.3079], ["Si", 0.625, 0.625, 0.3079], ["Si", 0.875, 0.875, 0.3079], ["Si", 0.0, 0.0, 0.2639], ["Si", 0.25, 0.25, 0.2639], ["Si", 0.0, 0.5, 0.2639], ["Si", 0.25, 0.75, 0.2639], ["Si", 0.5, 0.0, 0.2639], ["Si", 0.75, 0.25, 0.2639], ["Si", 0.5, 0.5, 0.2639], ["Si", 0.75, 0.75, 0.2639], ["Si", 0.125, 0.375, 0.2199], ["Si", 0.375, 0.125, 0.2199], ["Si", 0.125, 0.875, 0.2199], ["Si", 0.375, 0.625, 0.2199], ["Si", 0.625, 0.375, 0.2199], ["Si", 0.875, 0.125, 0.2199], ["Si", 0.625, 0.875, 0.2199], ["Si", 0.875, 0.625, 0.2199], ["Si", 0.0, 0.25, 0.1759], ["Si", 0.25, 0.0, 0.1759], ["Si", 0.0, 0.75, 0.1759], ["Si", 0.25, 0.5, 0.1759], ["Si", 0.5, 0.25, 0.1759], ["Si", 0.75, 0.0, 0.1759], ["Si", 0.5, 0.75, 0.1759], ["Si", 0.75, 0.5, 0.1759], ["Si", 0.125, 0.125, 0.1319], ["Si", 0.375, 0.375, 0.1319], ["Si", 0.125, 0.625, 0.1319], ["Si", 0.375, 0.875, 0.1319], ["Si", 0.625, 0.125, 0.1319], ["Si", 0.875, 0.375, 0.1319], ["Si", 0.625, 0.625, 0.1319], ["Si", 0.875, 0.875, 0.1319], ["Si", 0.9969, 0.0025, 0.0859], ["Si", 0.2472, 0.2518, 0.0867], ["Si", 0.0045, 0.4954, 0.0867], ["Si", 0.2478, 0.7532, 0.0895], ["Si", 0.5071, 0.9936, 0.0889], ["Si", 0.7456, 0.2541, 0.0894], ["Si", 0.4985, 0.5014, 0.0871], ["Si", 0.7514, 0.7519, 0.0857], ["Si", 0.1227, 0.369, 0.0377], ["Si", 0.3804, 0.1213, 0.0494], ["Si", 0.1369, 0.8844, 0.0437], ["Si", 0.3635, 0.6235, 0.0454], ["Si", 0.6289, 0.38, 0.0437], ["Si", 0.8581, 0.1267, 0.044], ["Si", 0.6264, 0.8752, 0.0392], ["Si", 0.884, 0.627, 0.0439], ["Si", 0.9701, 0.2529, 0.998], ["Si", 0.2939, 0.9836, 0.9997], ["Si", 0.0254, 0.7456, 0.0026], ["Si", 0.221, 0.5292, 0.9964], ["Si", 0.5015, 0.243, 0.006], ["Si", 0.7057, 0.0422, 0.9943], ["Si", 0.4767, 0.7567, 0.0024], ["Si", 0.7802, 0.4824, 0.0005], ["Zr", 0.6283, 0.6802, 0.5537], ["O", 0.0307, 0.7413, 0.8047], ["Zr", 0.9564, 0.9856, 0.9296], ["O", 0.5646, 0.6, 0.7222], ["O", 0.331, 0.8963, 0.7218], ["N", 0.7566, 0.5292, 0.5584], ["O", 0.2161, 0.7594, 0.6066], ["O", 0.9011, 0.3533, 0.8478], ["O", 0.0413, 0.4679, 0.9069], ["O", 0.2344, 0.2879, 0.8928], ["O", 0.0978, 0.7693, 0.8905], ["O", 0.3241, 0.9906, 0.5654], ["Zr", 0.0999, 0.3658, 0.8506], ["O", 0.8276, 0.5913, 0.8727], ["O", 0.8163, 0.4358, 0.6597], ["Zr", 0.8577, 0.4432, 0.9096], ["Zr", 0.1002, 0.6059, 0.5163], ["Al", 0.3609, 0.3649, 0.9258], ["O", 0.281, 0.5077, 0.6408], ["Zr", 0.1096, 0.8939, 0.8404], ["N", 0.2443, 0.7463, 0.5001], ["O", 0.2229, 0.9874, 0.6545], ["O", 0.3571, 0.6916, 0.8924], ["O", 0.5586, 0.1439, 0.592], ["O", 0.6173, 0.4579, 0.8072], ["Al", 0.4614, 0.275, 0.6119], ["O", 0.0044, 0.9701, 0.7921], ["Zr", 0.4038, 0.5177, 0.6877], ["O", 0.0093, 0.4862, 0.5742], ["O", 0.4078, 0.3238, 0.9773], ["O", 0.9113, 0.0147, 0.5806], ["N", 0.1843, 0.5257, 0.8372], ["Zr", 0.2947, 0.0983, 0.8925], ["Zr", 0.1397, 0.3463, 0.7278], ["O", 0.2401, 0.0487, 0.8289], ["O", 0.0684, 0.5147, 0.7453], ["Zr", 0.3595, 0.0702, 0.7006], ["N", 0.6275, 0.6368, 0.625], ["O", 0.246, 0.1563, 0.7382], ["O", 0.5387, 0.3799, 0.573], ["Zr", 0.9355, 0.8158, 0.7549], ["O", 0.8878, 0.3777, 0.9824], ["O", 0.464, 0.995, 0.4844], ["O", 0.5233, 0.6705, 0.9636], ["Zr", 0.6614, 0.4581, 0.6186], ["O", 0.8113, 0.4728, 0.7561], ["O", 0.9634, 0.84, 0.9677], ["Zr", 0.9302, 0.283, 0.6474], ["O", 0.8301, 0.2752, 0.5868], ["O", 0.3821, 0.8665, 0.9865], ["O", 0.0855, 0.2339, 0.6118], ["Zr", 0.2229, 0.8038, 0.6702], ["O", 0.5914, 0.7257, 0.8787], ["Al", 0.242, 0.1761, 0.7943], ["O", 0.7783, 0.2949, 0.486], ["O", 0.9892, 0.7396, 0.5423], ["Zr", 0.1751, 0.4124, 0.6034], ["O", 0.7143, 0.9576, 0.6432], ["Zr", 0.8601, 0.3922, 0.5318], ["Zr", 0.4679, 0.7732, 0.7313], ["Zr", 0.7057, 0.0462, 0.7052], ["O", 0.0849, 0.7596, 0.718], ["O", 0.6997, 0.0046, 0.5413], ["O", 0.3706, 0.17, 0.6462], ["O", 0.1059, 0.0198, 0.8924], ["Zr", 0.7712, 0.3288, 0.8008], ["O", 0.1207, 0.6411, 0.9793], ["O", 0.2705, 0.0554, 0.9545], ["Zr", 0.8647, 0.9007, 0.5336], ["O", 0.4684, 0.4663, 0.8951], ["O", 0.7832, 0.1715, 0.6625], ["O", 0.7616, 0.0221, 0.9433], ["O", 0.7734, 0.7846, 0.5828], ["Zr", 0.4977, 0.3449, 0.8419], ["O", 0.6274, 0.1359, 0.4519], ["Zr", 0.2377, 0.1177, 0.6029], ["O", 0.533, 0.0911, 0.7177], ["Zr", 0.9258, 0.5517, 0.6975], ["O", 0.7488, 0.5377, 0.9532], ["O", 0.3104, 0.3928, 0.7206], ["O", 0.6272, 0.8531, 0.7087], ["O", 0.9892, 0.1597, 0.9573], ["O", 0.2627, 0.7967, 0.8183], ["O", 0.3858, 0.7138, 0.6716], ["Zr", 0.4295, 0.8143, 0.8485], ["O", 0.3638, 0.2697, 0.8115], ["Al", 0.4966, 0.6235, 0.9115], ["O", 0.641, 0.2317, 0.8413], ["O", 0.1268, 0.1339, 0.4598], ["Zr", 0.7741, 0.7558, 0.8638], ["N", 0.9787, 0.4786, 0.4879], ["O", 0.055, 0.4237, 0.6669], ["O", 0.4899, 0.4402, 0.4792], ["Zr", 0.1762, 0.6134, 0.8975], ["O", 0.1187, 0.6232, 0.4473], ["N", 0.9107, 0.683, 0.6503], ["Zr", 0.6875, 0.6062, 0.7692], ["O", 0.2335, 0.5163, 0.5489], ["O", 0.618, 0.6254, 0.4574], ["Zr", 0.9614, 0.123, 0.7567], ["Zr", 0.5083, 0.0134, 0.5457], ["O", 0.7775, 0.756, 0.8003], ["O", 0.4574, 0.2284, 0.8992], ["Zr", 0.3916, 0.4193, 0.532], ["Zr", 0.9008, 0.6397, 0.5884], ["O", 0.5147, 0.3847, 0.6547], ["O", 0.7433, 0.7759, 0.4972], ["N", 0.3107, 0.29, 0.5803], ["N", 0.7917, 0.1824, 0.762], ["O", 0.0168, 0.2123, 0.7021], ["Zr", 0.1779, 0.6375, 0.7821], ["O", 0.271, 0.4973, 0.9468], ["O", 0.8754, 0.9676, 0.722], ["O", 0.9551, 0.9681, 0.483], ["O", 0.4524, 0.6138, 0.5487], ["O", 0.5133, 0.8375, 0.5621], ["Zr", 0.3331, 0.7652, 0.5575], ["Zr", 0.7312, 0.77, 0.6566], ["O", 0.8793, 0.904, 0.8772], ["O", 0.3286, 0.633, 0.7458], ["O", 0.5224, 0.7645, 0.794], ["O", 0.8116, 0.693, 0.723], ["N", 0.0911, 0.2619, 0.7905], ["Zr", 0.6374, 0.1595, 0.9106], ["Zr", 0.7527, 0.0943, 0.5983], ["O", 0.4364, 0.9765, 0.8782], ["O", 0.2841, 0.3086, 0.4885], ["O", 0.7425, 0.2938, 0.9162], ["N", 0.592, 0.1424, 0.9772]]}, "structure_after_r2scan": {"lattice_angstrom": [[10.88, 0.0, 0.0], [0.0, 10.88, 0.0], [0.0, 0.0, 30.922]], "sites_fractional": [["Si", 0.0237, 0.0264, 0.4411], ["Si", 0.2265, 0.2375, 0.444], ["Si", 0.0061, 0.5097, 0.4341], ["Si", 0.2286, 0.7278, 0.444], ["Si", 0.5185, 0.0319, 0.436], ["Si", 0.7294, 0.2339, 0.4381], ["Si", 0.525, 0.5119, 0.4361], ["Si", 0.7164, 0.7285, 0.4444], ["Si", 0.1227, 0.3697, 0.395], ["Si", 0.369, 0.1348, 0.3968], ["Si", 0.1296, 0.8784, 0.3994], ["Si", 0.3738, 0.6242, 0.3986], ["Si", 0.6312, 0.3763, 0.3925], ["Si", 0.8772, 0.1259, 0.3972], ["Si", 0.6228, 0.8762, 0.398], ["Si", 0.8658, 0.6319, 0.3974], ["Si", 0.9974, 0.2486, 0.3511], ["Si", 0.2522, 0.0007, 0.3528], ["Si", 0.0003, 0.7542, 0.3538], ["Si", 0.2504, 0.4991, 0.3526], ["Si", 0.4982, 0.2521, 0.3514], ["Si", 0.752, 0.9982, 0.3529], ["Si", 0.498, 0.7501, 0.3531], ["Si", 0.7535, 0.5033, 0.3505], ["Si", 0.125, 0.125, 0.3079], ["Si", 0.375, 0.375, 0.3079], ["Si", 0.125, 0.625, 0.3079], ["Si", 0.375, 0.875, 0.3079], ["Si", 0.625, 0.125, 0.3079], ["Si", 0.875, 0.375, 0.3079], ["Si", 0.625, 0.625, 0.3079], ["Si", 0.875, 0.875, 0.3079], ["Si", 0.0, 0.0, 0.2639], ["Si", 0.25, 0.25, 0.2639], ["Si", 0.0, 0.5, 0.2639], ["Si", 0.25, 0.75, 0.2639], ["Si", 0.5, 0.0, 0.2639], ["Si", 0.75, 0.25, 0.2639], ["Si", 0.5, 0.5, 0.2639], ["Si", 0.75, 0.75, 0.2639], ["Si", 0.125, 0.375, 0.2199], ["Si", 0.375, 0.125, 0.2199], ["Si", 0.125, 0.875, 0.2199], ["Si", 0.375, 0.625, 0.2199], ["Si", 0.625, 0.375, 0.2199], ["Si", 0.875, 0.125, 0.2199], ["Si", 0.625, 0.875, 0.2199], ["Si", 0.875, 0.625, 0.2199], ["Si", 0.0, 0.25, 0.1759], ["Si", 0.25, 0.0, 0.1759], ["Si", 0.0, 0.75, 0.1759], ["Si", 0.25, 0.5, 0.1759], ["Si", 0.5, 0.25, 0.1759], ["Si", 0.75, 0.0, 0.1759], ["Si", 0.5, 0.75, 0.1759], ["Si", 0.75, 0.5, 0.1759], ["Si", 0.125, 0.125, 0.1319], ["Si", 0.375, 0.375, 0.1319], ["Si", 0.125, 0.625, 0.1319], ["Si", 0.375, 0.875, 0.1319], ["Si", 0.625, 0.125, 0.1319], ["Si", 0.875, 0.375, 0.1319], ["Si", 0.625, 0.625, 0.1319], ["Si", 0.875, 0.875, 0.1319], ["Si", 0.9982, 0.0003, 0.0859], ["Si", 0.2481, 0.2498, 0.0868], ["Si", 0.005, 0.4936, 0.0866], ["Si", 0.2494, 0.751, 0.0892], ["Si", 0.5077, 0.9918, 0.0888], ["Si", 0.7471, 0.252, 0.0889], ["Si", 0.4999, 0.4994, 0.0871], ["Si", 0.7524, 0.75, 0.0857], ["Si", 0.122, 0.3644, 0.0374], ["Si", 0.3793, 0.1176, 0.0492], ["Si", 0.1363, 0.8808, 0.0432], ["Si", 0.364, 0.619, 0.045], ["Si", 0.6283, 0.3767, 0.043], ["Si", 0.8586, 0.1213, 0.0434], ["Si", 0.6256, 0.8701, 0.0387], ["Si", 0.8832, 0.6236, 0.0434], ["Si", 0.9692, 0.2474, 0.9972], ["Si", 0.2935, 0.9788, 0.9996], ["Si", 0.0264, 0.7394, 0.0026], ["Si", 0.2209, 0.5233, 0.9964], ["Si", 0.5021, 0.2371, 0.006], ["Si", 0.7057, 0.0357, 0.9945], ["Si", 0.475, 0.7521, 0.0017], ["Si", 0.78, 0.4787, 0.0002], ["Zr", 0.6249, 0.6697, 0.5491], ["O", 0.0269, 0.7294, 0.8026], ["Zr", 0.9547, 0.9784, 0.93], ["O", 0.5596, 0.5889, 0.7199], ["O", 0.327, 0.8871, 0.7197], ["N", 0.7532, 0.5195, 0.5571], ["O", 0.2116, 0.7506, 0.605], ["O", 0.898, 0.3405, 0.8477], ["O", 0.0404, 0.4562, 0.9057], ["O", 0.2331, 0.278, 0.8919], ["O", 0.0965, 0.7526, 0.8879], ["O", 0.324, 0.977, 0.5636], ["Zr", 0.0964, 0.3535, 0.8499], ["O", 0.8265, 0.5784, 0.871], ["O", 0.8073, 0.4185, 0.6591], ["Zr", 0.8553, 0.4331, 0.9096], ["Zr", 0.0985, 0.5995, 0.516], ["Al", 0.3585, 0.3531, 0.9255], ["O", 0.2748, 0.4961, 0.6394], ["Zr", 0.1042, 0.8829, 0.8398], ["N", 0.2409, 0.7377, 0.4994], ["O", 0.2201, 0.9793, 0.6524], ["O", 0.3563, 0.6752, 0.8896], ["O", 0.5577, 0.1352, 0.5895], ["O", 0.6117, 0.4481, 0.8062], ["Al", 0.4591, 0.2639, 0.6098], ["O", 0.9971, 0.9579, 0.7918], ["Zr", 0.398, 0.5054, 0.6863], ["O", 0.0056, 0.4777, 0.5731], ["O", 0.4084, 0.3151, 0.9764], ["O", 0.9085, 0.0013, 0.5801], ["N", 0.1809, 0.5133, 0.8357], ["Zr", 0.2914, 0.0859, 0.8917], ["Zr", 0.1333, 0.3345, 0.7261], ["O", 0.2292, 0.0412, 0.828], ["O", 0.0634, 0.5054, 0.7432], ["Zr", 0.3553, 0.0619, 0.699], ["N", 0.6169, 0.6266, 0.6225], ["O", 0.2409, 0.1458, 0.737], ["O", 0.5349, 0.3712, 0.5713], ["Zr", 0.9292, 0.8048, 0.7538], ["O", 0.8862, 0.3725, 0.9819], ["O", 0.462, 0.9866, 0.4821], ["O", 0.5186, 0.6668, 0.9621], ["Zr", 0.6551, 0.4495, 0.617], ["O", 0.8045, 0.4642, 0.7553], ["O", 0.9634, 0.8302, 0.9665], ["Zr", 0.9262, 0.2692, 0.646], ["O", 0.8306, 0.262, 0.5849], ["O", 0.3814, 0.8624, 0.9856], ["O", 0.0851, 0.2221, 0.611], ["Zr", 0.2153, 0.7968, 0.6688], ["O", 0.591, 0.7124, 0.877], ["Al", 0.2376, 0.1658, 0.793], ["O", 0.7767, 0.2895, 0.4842], ["O", 0.9857, 0.7318, 0.5417], ["Zr", 0.1709, 0.4008, 0.6018], ["O", 0.7071, 0.9463, 0.641], ["Zr", 0.8596, 0.3838, 0.53], ["Zr", 0.4601, 0.7609, 0.729], ["Zr", 0.6998, 0.0323, 0.7025], ["O", 0.0806, 0.7575, 0.7162], ["O", 0.6989, 0.9941, 0.5393], ["O", 0.3704, 0.1561, 0.6435], ["O", 0.1071, 0.0022, 0.8935], ["Zr", 0.7679, 0.3206, 0.8006], ["O", 0.1217, 0.6354, 0.9789], ["O", 0.2714, 0.0515, 0.9544], ["Zr", 0.8645, 0.8903, 0.532], ["O", 0.4662, 0.4542, 0.8946], ["O", 0.7796, 0.1573, 0.6604], ["O", 0.7597, 0.0134, 0.943], ["O", 0.7683, 0.7715, 0.5814], ["Zr", 0.4939, 0.3338, 0.8412], ["O", 0.6238, 0.1324, 0.4507], ["Zr", 0.2354, 0.1058, 0.6004], ["O", 0.5285, 0.0793, 0.7167], ["Zr", 0.9121, 0.5335, 0.6983], ["O", 0.7493, 0.5331, 0.9524], ["O", 0.3041, 0.3781, 0.7177], ["O", 0.6193, 0.8405, 0.7062], ["O", 0.9877, 0.1574, 0.9553], ["O", 0.2595, 0.7864, 0.8161], ["O", 0.3764, 0.7018, 0.6709], ["Zr", 0.4266, 0.7975, 0.8463], ["O", 0.3599, 0.2579, 0.8104], ["Al", 0.4964, 0.6119, 0.9107], ["O", 0.6383, 0.2228, 0.8408], ["O", 0.1241, 0.1304, 0.4581], ["Zr", 0.7753, 0.7444, 0.8642], ["N", 0.9756, 0.475, 0.4868], ["O", 0.0463, 0.4109, 0.6659], ["O", 0.491, 0.4309, 0.4778], ["Zr", 0.1748, 0.5992, 0.8971], ["O", 0.1162, 0.6177, 0.4466], ["N", 0.8977, 0.6669, 0.6502], ["Zr", 0.677, 0.5999, 0.7691], ["O", 0.2297, 0.5037, 0.5476], ["O", 0.6143, 0.6212, 0.4571], ["Zr", 0.9555, 0.1118, 0.7566], ["Zr", 0.5086, 0.0043, 0.5431], ["O", 0.7729, 0.7464, 0.8008], ["O", 0.4552, 0.2151, 0.8984], ["Zr", 0.3886, 0.4106, 0.5298], ["Zr", 0.8961, 0.6297, 0.5877], ["O", 0.5096, 0.3733, 0.6528], ["O", 0.7443, 0.768, 0.4952], ["N", 0.3081, 0.2784, 0.5784], ["N", 0.7884, 0.1756, 0.7617], ["O", 0.0105, 0.1994, 0.7013], ["Zr", 0.1734, 0.6257, 0.7811], ["O", 0.2698, 0.4874, 0.9469], ["O", 0.8668, 0.9579, 0.7219], ["O", 0.9547, 0.9644, 0.4827], ["O", 0.4489, 0.6071, 0.5449], ["O", 0.5135, 0.8278, 0.5594], ["Zr", 0.3312, 0.7618, 0.5562], ["Zr", 0.7216, 0.7572, 0.6542], ["O", 0.8832, 0.893, 0.8768], ["O", 0.3241, 0.6186, 0.7445], ["O", 0.5198, 0.743, 0.7914], ["O", 0.805, 0.6817, 0.7233], ["N", 0.0862, 0.2521, 0.789], ["Zr", 0.6352, 0.1509, 0.911], ["Zr", 0.7502, 0.0836, 0.5962], ["O", 0.4264, 0.9598, 0.8752], ["O", 0.2816, 0.3046, 0.486], ["O", 0.7356, 0.2895, 0.9157], ["N", 0.5934, 0.1365, 0.9775]]}, "definitions": "The barrier for holes is the channel's valence edge less the insulator's, and that for electrons is the insulator's conduction edge less the channel's. By our own rule, the glass's valence edge passes over one filled level for every 20 anions, which in oxides usually puts it 0.2 to 0.7 eV under the highest, and with nitrogen can put it further. Its conduction edge passes over up to as many empty levels that are spread over fewer than ten atoms.", "run_times": ["r²SCAN and HSE06 on the channel's crystal in our DFT code (8 atoms): 26 s on 16 vCPUs (Intel Xeon).", "melt, quench and vibrations of the glass with PET-MAD, 6 runs (103 atoms): 1,138 to 2,050 s each on 4 vCPUs (AMD EPYC, Intel Xeon).", "r²SCAN relaxation of the glass in our DFT code, 6 runs (103 atoms): 181 to 484 s each on 16 vCPUs (AMD EPYC, Intel Xeon).", "levels of the glass in our DFT code, once with HSE06 and twice with dielectric-dependent PBE0, 6 runs (103 atoms): 314 to 489 s each on 16 vCPUs (Intel Xeon).", "melt and quench of the insulator on the channel with PET-MAD, 10 runs (217 atoms): 879 to 1,432 s each on 16 vCPUs (AMD EPYC).", "r²SCAN relaxation of the stack in our DFT code, 10 runs (217 atoms): 116 to 208 s each on 16 vCPUs (AMD EPYC, Intel Xeon)."]}